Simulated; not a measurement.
{"formula": "HfTiO4", "space_group": "P-1", "property": "point defect", "of": {"defect": "Ti vacancy"}, "method": {"name": "HSE06 supercell at one k-point, with the atoms relaxed from where r²SCAN left them after a search in PBEsol, and corrected for its size, with r²SCAN's changes of energy in a larger supercell of 192 atoms", "program": "VASP 6.6.1, with our DFT code for the band gap and the permittivities, and pydefect 0.10.1 for the correction", "known_error": "This sort of defect wasn't checked systematically, but donors' levels deeper than 0.1 eV were 0.3 eV from measured ones on average, and anion vacancies' 0.5 eV; those tests had no larger supercell and no relaxation in the hybrid."}, "notes": ["Charges from +4 to −4 were calculated, in a supercell of 96 atoms whose images lie 10.7 Å apart. There, at one mean-value k-point, away from Γ, VASP relaxed 87 defect structures with PBEsol, and then, with r²SCAN, the best at each charge that the defect held. A relaxation stops, often at its first step in the second functional, once it is predicted to gain under 4 meV more in the first or 8 meV in the second, and that gain is counted. One that runs out of steps may have up to 50 meV left. The size correction (after Kumagai and Oba) uses a static permittivity of 18 to 30 by axis.", "At a charge of −2 or above, the vacancy's holes can bond the anions around it in many ways. So further starting structures brought those anions together, or moved one towards the empty site. The most promising new structures, if any, were also relaxed in r²SCAN, and count where it finds them clearly lower. A still lower one isn't ruled out.", "Each charge's spin was chosen at a k-point that splits degenerate levels, and in PBEsol unless another came close there, so a higher one may be the true one. Only the nearest neighbours are listed, so longer bonds may be left out.", "In such a compound of Ti, HSE06's gap may be too wide as well as too narrow, and the levels' depths err with it.", "The remaining notes are on the crystal's structure and ground state.", "In a wide-gap oxide of Ti, V, Nb, Ta, Mo or W, the gap in r²SCAN is typically 0 to 15% below the measured edge of absorption, by our tests."], "caution": "Some of these results are doubtful; see the notes after them.", "structure": {"cell": {"a": 4.88, "b": 5.021, "c": 5.354, "alpha": 94.65, "beta": 92.22, "gamma": 94.22}, "sites": [["Hf", "2i", 0.0248, 0.2801, 0.2184], ["Ti", "2i", 0.473, 0.2427, 0.6911], ["O", "2i", 0.218, 0.0831, 0.8826], ["O", "2i", 0.2474, 0.5915, 0.0779], ["O", "2i", 0.2557, 0.524, 0.5628], ["O", "2i", 0.291, 0.0434, 0.3849]], "relaxed_in": "r²SCAN", "starting_structure": "an ordered model of a disordered alloy, made by putting other elements into a structure from the Materials Project or the Crystallography Open Database and relaxing it with the learned potential PET-OMat"}, "values": {"host_band_gap_eV": 4.95, "stable_charges": null, "transition_levels": [{"charges": "+4/+3", "above_valence_band_eV": null, "below_conduction_band_eV": null}, {"charges": "+3/+1", "above_valence_band_eV": null, "below_conduction_band_eV": null}, {"charges": "+1/-1", "above_valence_band_eV": null, "below_conduction_band_eV": null}, {"charges": "-1/-2", "above_valence_band_eV": null, "below_conduction_band_eV": null}, {"charges": "-2/-4", "above_valence_band_eV": 2.27, "below_conduction_band_eV": 2.68}]}, "ground_state": {"method": "r²SCAN", "program": "our DFT code", "energy_above_hull_meV_per_atom": 16, "magnetic_order": "none"}, "notes_on_the_results": {"notes": ["VASP then relaxed the perfect cell and nine of the defect's structures in HSE06, on the same lattice. The perfect cell's atoms moved by up to 0.02 Å, which gained 0.07 eV, and the defect's structures were given the same moves beforehand. The valence-band top is the perfect cell's highest level, moved by r²SCAN's step from its k-point to the true top. The gap of 4.95 eV is HSE06's by our DFT code on r²SCAN's structure, plus the 0.04 eV by which relaxing widened it at the cell's k-point. These values leave out spin–orbit coupling, which hardly changes the ground state's gap.", "The study in r²SCAN has these doubts. At a charge of +3, but for the move of the valence-band top to HSE06's, holes are bound hardly more deeply than in the perfect crystal, if at all, and may lie on the host. So that charge isn't counted. A separate search, for the crystal's neutral vacancies, which our DFT code relaxed from a learned potential's guesses, found this defect lower without the larger supercell, with a formation energy at the valence-band top of 6.19 eV at a charge of 0. So which charges are stable isn't settled, nor is any level or energy that this undercuts. With the Fermi level at the conduction-band bottom, Hf on Ti's site and a distant vacancy of Hf together cost 0.8 eV less, so there this vacancy may turn into such a pair. Whether a charge more positive than +1 is stable isn't known, since that turns on an energy that this method can't give. The hybrid started only from its structures, so a level beside a charge of +3, +1, 0 and −1 isn't settled here either.", "With r²SCAN, VASP also relaxed the states that are stable or nearly so in a larger supercell, of 192 atoms whose images lie 13.5 Å apart, and corrected them likewise. That changed their energies by +0.17 eV at +4, +0.05 eV at +3, +0.06 eV at +2, +0.04 eV at +1, +0.05 eV at 0, −0.06 eV at −1, +0.05 eV at −2, +0.13 eV at −3 and +0.23 eV at −4. HSE06 wasn't run in that cell, and its energies at those charges are given the same changes. A still larger cell might move a level by up to as much again, either way.", "As the Fermi level rises through the gap, the defect's charge seems to go from +4 to +3, then +1, then −1, then −2, then −4. (+4/+3) isn't settled, and came out 0.57 eV above the valence-band top and 4.38 eV below the conduction-band bottom. (+3/+1) isn't settled, and came out 0.81 eV above the valence-band top and 4.14 eV below the conduction-band bottom. It takes more than one electron at once (negative U), and there the charge +2 lies 0.11 eV higher. (+1/−1) isn't settled, and came out 1.54 eV above the valence-band top and 3.41 eV below the conduction-band bottom. It takes more than one electron at once (negative U), and there the charge 0 lies 0.18 eV higher. (−1/−2) isn't settled, and came out 2.08 eV above the valence-band top and 2.87 eV below the conduction-band bottom. (−2/−4) lies 2.27 eV above the valence-band top and 2.68 eV below the conduction-band bottom. It takes more than one electron at once (negative U), and there the charge −3 lies 0.23 eV higher.", "Counting from the valence-band top, the study from r²SCAN's energies, in HSE06's gap of 4.91 eV on r²SCAN's structure, has (+4/+3) at 0.33 eV; (+3/+1) at 0.77 eV; (+1/−1) at 1.46 eV; (−1/−2) at 1.89 eV; (−2/−4) at 2.15 eV. Not all of that study's levels are settled.", "At a charge of −4, its 5 nearest O (at first 1.81 to 1.98 Å away) move by 0.1 to 0.4 Å outwards. At a charge of −2, its 5 nearest O (at first 1.81 to 1.98 Å away) move by up to 0.3 Å outwards and 0.3 Å inwards, and two O have formed a bond of 1.46 Å. At a charge of −1, with one unpaired electron and 90% of the atoms' spin on two O, one O atom nearby moves 1.1 Å, and then has 1 O at 1.31 Å. At a charge of +1, with one unpaired electron and 85% of the atoms' spin on two O, one O atom nearby moves 1.8 Å, into the empty site, and then has 2 O at 1.29 to 1.40 Å. At a charge of +3, with three unpaired electrons and 76% of the atoms' spin on four O, one O atom nearby moves 1.6 Å, into the empty site, and then has 2 O at 1.28 to 1.42 Å.", "The defect's own relaxation in HSE06 gained 0.15 eV at +4, 0.06 eV at +3, 0.07 eV at +2, 0.08 eV at +1, 0.06 eV at 0, 0.06 eV at −1, 0.05 eV at −2, 0.08 eV at −3 and 0.03 eV at −4.", "The following capture's numbers are only for information, and aren't settled, since one of its two states isn't counted as stable. At a charge of −3 the defect can capture a hole from the valence-band top, which frees 2.51 eV. Its luminescence isn't settled, since the run at a charge of −2 with the atoms held didn't finish. This capture is at the level (−2/−3), 2.51 eV above the valence-band top and 2.45 eV below the conduction-band bottom. That isn't among the levels above, since the state at a charge of −3 misses being stable by 0.23 eV where it comes nearest. In that state, with one unpaired electron and 80% of the atoms' spin on one O, its 5 nearest O (at first 1.81 to 1.98 Å away) move by 0.1 to 0.3 Å outwards."]}, "run_times": {"this_property": ["Our DFT code, r²SCAN single point (12 atoms, 80 k-points): 9 s on 4 vCPUs (Intel Xeon 6975P-C).", "Our DFT code, HSE06 single point with band energies (12 atoms, 48 k-points, bands at 8 k-points): 93 s on 16 vCPUs (AMD EPYC).", "Our DFT code, r²SCAN single point with band energies (12 atoms, 160 k-points, bands at 4 k-points): 17 s on 4 vCPUs (Intel Xeon 6975P-C).", "Our DFT code, r²SCAN DFPT Γ-point phonons, permittivity and Born charges with their ground state (12 atoms, 80 k-points, further k-points of its own for the field's response): 1.7 min on 4 vCPUs (Intel Xeon Platinum 8488C).", "pydefect, finite-size charge corrections, 99 runs: 2 to 4 s each on 4 vCPUs, summing to 4.2 min.", "Its runs, timed or not, include those on the perfect crystal, and the semilocal search for the defect's structures."]}}